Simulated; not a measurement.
{"formula": "BiCu3S3", "space_group": "P2_12_12_1", "property": "dielectric response", "method": {"name": "r²SCAN perturbation theory, at 0 K", "program": "dft", "known_error": "In our tests of r²SCAN on salts of Pb or Bi, without spin–orbit coupling, the static permittivity was typically 17% from the measured one and up to 68% (12 crystals), and the electronic permittivity was typically 26% too low where it was over 10 (6 crystals)."}, "notes": ["Our six compounds of Cu had electronic permittivities 15 to 38% too high.", "The indices and the reflectance, at normal incidence, hold well below the gap and above the vibrations, and the polarisability is by Clausius and Mossotti's relation. A single permittivity is a mean over directions, and the single index and the reflectance follow from the mean electronic permittivity. The principal indices are listed lowest first, and the birefringence is their spread.", "Tensors have x along a and y in the plane of a and b, and a Born tensor is that of the atom at its site's listed position, with a row for each direction of the field. An element's sites are numbered in the structure's order.", "The listed frequencies are harmonic, at Γ and transverse, with each degenerate set given once. Stability away from Γ wasn't calculated.", "The static permittivity is for a cell that keeps its shape, so it leaves out any part from a piezoelectric strain.", "The remaining notes are on the crystal's structure and ground state.", "r²SCAN puts Cu's and Ag's filled d levels too high, so such a compound's gap is typically 0.6 to 1.1 eV too narrow, and can close.", "With spin–orbit coupling a gap in r²SCAN is usually too narrow, so it needn't be nearer the real one than the gap without."], "caution": "Some of these results are doubtful; see the notes after them.", "values": {"static_permittivity": 14.0, "electronic_permittivity": 10.3, "ionic_permittivity": 3.69, "refractive_index": 3.21, "principal_refractive_indices": [3.112, 3.173, 3.333], "birefringence": 0.221, "reflectance_below_the_gap": 0.275, "electronic_polarisability_Å3_per_formula_unit": 24.3, "static_permittivity_tensor": [[12.9, 0, 0], [0, 13.1, 0], [0, 0, 15.9]], "electronic_permittivity_tensor": [[10.1, 0, 0], [0, 9.68, 0], [0, 0, 11.1]], "born_charges_e": [{"site": "Bi", "mean": 3.27, "tensor": [[3.02, 0.37, 0.09], [0.14, 2.98, 0.18], [0.18, 0.2, 3.8]]}, {"site": "Cu1", "mean": 0.62, "tensor": [[0.51, 0.04, 0.11], [0.04, 0.64, -0.07], [0.1, 0.01, 0.71]]}, {"site": "Cu2", "mean": 0.58, "tensor": [[0.55, 0.07, 0.14], [-0.07, 0.66, -0.29], [0.09, -0.19, 0.54]]}, {"site": "Cu3", "mean": 0.6, "tensor": [[0.58, -0.01, -0.14], [-0.14, 0.57, -0.15], [-0.07, -0.19, 0.65]]}, {"site": "S1", "mean": -1.82, "tensor": [[-1.5, -0.3, -0.53], [-0.2, -1.63, 0.06], [-0.75, -0.28, -2.32]]}, {"site": "S2", "mean": -1.63, "tensor": [[-1.27, -0.45, 0.45], [-0.26, -1.38, -0.09], [0.7, 0.2, -2.23]]}, {"site": "S3", "mean": -1.62, "tensor": [[-1.89, -0.74, -0.11], [-0.58, -1.83, -0.06], [-0.02, 0.01, -1.14]]}], "infrared_active_frequencies_cm-1": [37, 38, 41, 49, 49, 52, 55, 58, 59, 61, 61, 62, 67, 68, 70, 71, 72, 77, 84, 85, 88, 93, 100, 102, 106, 118, 125, 130, 135, 140, 142, 153, 156, 221, 225, 226, 233, 236, 239, 244, 251, 252, 265, 266, 276, 279, 280, 285, 294, 303, 304, 308, 310, 310, 316, 330, 336, 343, 345, 346], "permittivity_that_each_adds": [0.42, 0.03, 0.01, 0.01, 0.0, 0.01, 0.0, 0.03, 0.01, 0.06, 0.0, 0.02, 0.04, 0.0, 0.27, 0.01, 0.16, 0.1, 0.0, 0.0, 0.03, 0.16, 0.03, 0.03, 0.02, 0.01, 0.03, 0.02, 0.09, 0.05, 0.01, 0.01, 0.01, 0.23, 0.18, 0.29, 0.02, 0.01, 0.13, 0.11, 0.18, 0.0, 0.01, 0.25, 0.18, 0.07, 0.23, 0.03, 0.02, 0.0, 0.03, 0.0, 0.0, 0.0, 0.01, 0.02, 0.01, 0.0, 0.0, 0.0], "other_optical_frequencies_cm-1": [31, 40, 44, 50, 61, 63, 66, 74, 92, 102, 123, 151, 230, 236, 245, 264, 269, 297, 302, 306, 344], "highest_polar_longitudinal_frequency_cm-1": 346}, "measured": ["Measured on Cu3BiS3 (P212121): highest zone-centre phonon 331 cm⁻¹ (film, Raman)."], "structure": {"cell": {"a": 6.659, "b": 7.73, "c": 10.46}, "sites": [["Bi", "4a", 0.1232, 0.1961, 0.263], ["Cu", "4a", 0.0256, 0.5599, 0.5417], ["Cu", "4a", 0.0645, 0.1734, 0.5962], ["Cu", "4a", 0.1282, 0.3637, 0.9145], ["S", "4a", 0.0932, 0.8088, 0.4271], ["S", "4a", 0.1019, 0.8271, 0.0585], ["S", "4a", 0.118, 0.5514, 0.7491]], "relaxed_in": "r²SCAN", "starting_structure": "a measured one from the Crystallography Open Database"}, "ground_state": {"method": "r²SCAN", "program": "dft", "energy_above_hull_meV_per_atom": 12, "magnetic_order": "none"}, "notes_on_the_results": {"notes": ["The k-mesh may be coarse for the vibrations. It wasn't refined further, since a small error in their forces would change the static permittivity by under 4%.", "The least direct gap is only 1.14 eV in r²SCAN, whose gaps are usually too narrow, and spin–orbit coupling is left out, so the electronic permittivity and the figures that follow from it may be far off.", "Of the 3.69 that the ions add to the mean permittivity, 0.42 comes from the vibration at 37 cm⁻¹ (kinetic energy 74% Cu and 17% S). The polar vibrations' mean frequency, weighted by what each adds and taken over inverse squares, is 81 cm⁻¹.", "The lowest optical vibration's kinetic energy is 59% Bi, 26% Cu and 15% S, and the highest one's 86% S and 14% Cu.", "The remaining notes are on the crystal's structure and ground state.", "The ground state's band edges weren't searched for again with spin–orbit coupling, so its gap with that may be too wide."]}, "run_times": {"this_property": ["r²SCAN DFPT Γ-point phonons, permittivity and Born charges with their ground state (28 atoms, 54 k-points, further k-points of its own for the field's response): 6.0 min on 16 vCPUs (AMD EPYC)."]}}